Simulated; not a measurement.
{"formula": "PaSnCl6", "space_group": "R-3", "property": "Mössbauer parameters", "of": {"nucleus": "119Sn"}, "method": {"name": "r²SCAN+rVV10", "program": "dft", "known_error": "In our tests its isomer shifts missed 27 measured ones by 0.12 mm/s on average, and its splittings were typically a quarter off, and too large for tin(II)."}, "notes": ["The parameters are for atoms at rest. Velocities are for the γ ray of 23.87 keV. The splitting has the sign of eQVzz, for the excited level's tabulated quadrupole moment Q of −132 mb (Stone, IAEA, INDC(NDS)-0833, 2021).", "The hyperfine field rests on the calculated magnetic order, leaves out its orbital and dipolar parts, and isn't given as a value. At Sb in Pd₂MnSb it was 15% too large (Phys. Rev. C 13, OSTI 7362589).", "The isomer shift is against CaSnO₃ or SnO₂, from the density at the nucleus by a straight line that is fitted to the measured shifts of 27 sites. How well it ranks similar crystals hasn't been tested.", "Spin–orbit coupling is left out, which can move the gradients at and beside Pa and Sn. In our tests it moved some heavy elements' by next to nothing, and Bi's in Bi₂Se₃ by over half.", "The gradients are those of the magnetic state, whose order, uneven filling of the orbitals or slight distortion can give a site a gradient or an asymmetry that the structure's symmetry forbids.", "The remaining notes are on the crystal's structure and ground state.", "Few compounds of Pa have been made, so a missing competing phase is likelier than usual.", "A partly filled 5f shell has several states in r²SCAN, and a calculation can end in one that is up to 0.1 eV per atom above the lowest, with another gap and another ranking of the magnetic orders.", "r²SCAN puts the filled 5f levels of protactinium too high and the empty ones too low, so the real gap may be much wider than r²SCAN's, as it was by 1.5 to 2 eV in our tests of three dioxides.", "With spin–orbit coupling a gap in r²SCAN+rVV10 is usually too narrow, so it needn't be nearer the real one than the gap without.", "r²SCAN+rVV10 can choose the wrong magnetic order, or give one to a crystal that really has none."], "caution": "The crystal's structure or ground state is in some doubt; see the notes after the results.", "values": {"sites": {"Sn": {"isomer_shift_mm_per_s": 4.35, "quadrupole_splitting_mm_per_s": 0.01, "Vzz_1e21_V_per_m2": -0.101, "asymmetry": 0, "Vzz_axis": "along c", "contact_hyperfine_field_T": null}}}, "structure": {"cell": {"a": 6.614, "c": 18.759}, "sites": [["Pa", "3a", 0, 0, 0], ["Sn", "3b", 0, 0, 0.5], ["Cl", "18f", -0.0212, 0.3171, 0.0814]], "relaxed_in": "r²SCAN+rVV10", "starting_structure": "a calculated one from the Alexandria database"}, "ground_state": {"method": "r²SCAN+rVV10", "program": "dft", "energy_above_hull_meV_per_atom": 40, "magnetic_order": "ferromagnetic", "kind_of_order_is_decided_in_this_method": false}, "notes_on_the_results": {"notes": ["At Sn the calculation gives a contact hyperfine field of −5.3 T, counted as positive along the crystal's net spin moment.", "By Löwdin's projections, Sn's valence shell holds 1.94 s and 1.26 p electrons, of which the p orbital along the axis of Vzz holds 0.42 electrons, and the two across it 0.42 each on average. These counts move charge from anions to cations, so they compare only between sites with like neighbours, and to about 0.03 electron. In our tests an imbalance of under 0.2 electron followed the gradient poorly. In a few test crystals an s electron was worth about +3.6 mm/s of shift, and a p electron −0.4.", "The remaining notes are on the crystal's structure and ground state.", "The ground state's moments on protactinium are the spins alone, without the orbital moments that spin–orbit coupling brings. The real moments on protactinium, and their order, may be quite different, or they may vanish.", "The magnetic order is undecided, since the lowest states are too close to rank with confidence.", "The gap depends on the order: in r²SCAN+rVV10 and on the same k-points, another state, with opposed spins and no net moment, has a gap that is 0.10 eV wider."]}, "run_times": {"this_property": ["r²SCAN+rVV10 single point with electric field gradients (8 atoms, 196 k-points, spin-polarised): 21 s on 16 vCPUs (Intel Xeon).", "r²SCAN+rVV10 single point (8 atoms, 196 k-points, spin-polarised): 29 s on 16 vCPUs (Intel Xeon).", "Together these used 13 vCPU-minutes."]}}